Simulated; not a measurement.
{"material": "I4/mmm SrGa₄(101) on P-42₁c Pd₄Se(100)", "family": "joints between two conductors", "design": {"substrate": "Pd4Se", "film": "SrGa4", "fit": 1}, "method": "One abrupt interface between two stoichiometric slabs in vacuum, at 0 K, with the film strained to the substrate. Indices are on the axes of each space group's standard setting. Each crystal was relaxed beforehand in r²SCAN+rVV10 in VASP. The learned potential PET-MAD ranked its faces and endings, and with D3 chose the arrangement, and but for magnetic metals and some other magnets set the film's thinning and inner displacements and each slab's far face, which DFT holds as they are. r²SCAN+rVV10 in our DFT code (PAW, 480 eV, dipole correction) relaxed up to 6 Å on each side of the interface, and the same atoms of each slab alone, for up to three pairs of endings. The values are those of the pair with the highest work of separation less the cost of its two cuts, which is the potential's less what the bare slabs gain in DFT.", "check_against_measurements": {"summary": "The works were compared with published values for 30 pairs. The 6 pairs of solid elements, whose values rest on estimated surface energies, were 0.27 J/m² off (root mean square), but the 24 of a metal on a carbide, nitride or boride, mostly measured as liquid drops and then raised by 28% (the median by which the solid metals' calculated surface energies exceed their liquids' measured surface tensions), were 1.3 J/m² too high on average, and their differences hardly beat predicting none (1.15 against 1.26 J/m²). The work functions of 41 faces, nearly all of elements, were 0.31 eV off, and 0.11 eV too low on average. Works between other compounds, and the distance, are unchecked. About a fifth of the library was added after this comparison: most of its magnets, ordered alloys and semimetals, every crystal of over 24 atoms, and those with Pr, Nd or a noble gas.", "properties": {"work of separation": {"bar": "missed, with an error in a change of 1.18 J/m², against a bar of 0.45 and 1.44 for predicting no change", "least_change_taken_as_resolved": "1.45 J/m²"}, "contact potential": {"bar": "missed, with an error in a change of 0.41 eV, against a bar of 0.30 and 0.82 for predicting no change", "least_change_taken_as_resolved": "0.45 eV"}}}, "warnings": ["Nothing tests how far the two crystals would react in time, or whether this interface could be grown. Other faces, endings or oxygen contents can give very different values."], "caution": "Some of these results are doubtful; see the notes after them.", "substrate": {"formula": "Pd4Se", "space_group": "P-42_1c", "lattice_lengths_A": [5.255, 5.255, 5.677], "face": "(100)", "cells_in_the_ending": 1, "outer_planes_before_relaxing": "Pd, Pd₂ at 0.6 Å, Pd at 1.3 Å, Se at 2.0 Å", "on_the_relaxed_bare_face": "each element's outermost atom lies at a depth of 0.0 Å for Pd and 0.3 Å for Se", "bare_work_function_eV": 5.04}, "film": {"formula": "SrGa4", "space_group": "I4/mmm", "lattice_lengths_A": [4.405, 4.405, 10.643], "face": "(101)", "cells_in_the_ending": 1, "outer_planes_before_relaxing": "Ga, Ga at 0.5 Å, Sr at 1.6 Å, Ga at 2.6 Å", "on_the_relaxed_bare_face": "each element's outermost atom lies at a depth of 0.0 Å for Ga and 1.5 Å for Sr", "note": "The lattice lengths are the unstrained crystal's, and the bare levels the strained film's.", "bare_work_function_eV": 4.41}, "fit": "5 cells of SrGa₄(101) on 4 of Pd₄Se(100), with [10-1] along [001], in 119.3 Å² and 175 atoms; the film is strained by −1.4% and −4.6% in the plane and +3.4% along its normal", "values": {"work_of_separation_J_per_m2": 3.48, "shortest_distance_across_A": 2.4, "contact_potential_eV": -0.63}, "standard_errors": {}, "definitions": {"work_of_separation_J_per_m2": "The energy to part the interface into two relaxed slabs, with the film still strained.", "shortest_distance_across_A": "The shortest distance between an atom of the substrate and one of the film.", "contact_potential_eV": "The film's work function less the substrate's, on the bare faces that join."}, "search": ["the learned potential PET-MAD, with D3's dispersion, relaxed 96 placings of 6 pairs of endings, and has a work of separation of 3.47 J/m² for this one", "Pd₄Se ends, before relaxing and in one cell of its face, in Pd, Pd₂ at 0.6 Å, Pd at 1.3 Å, Se at 2.0 Å", "SrGa₄ ends, before relaxing and in one cell of its face, in Ga, Ga at 0.5 Å, Sr at 1.6 Å, Ga at 2.6 Å"], "other_endings": ["in the same DFT with SrGa₄ ending in Sr, Ga at 1.0 Å, Ga at 1.6 Å, Ga at 2.5 Å, which ranks 0.69 J/m² behind: contact potential −2.69 eV and work of separation 2.69 J/m², with a bare work function of 2.35 eV for SrGa₄ and Ga–Pd nearest across (its joined cell's furthest atom, of Se, moved 1.98 Å; less sure, for a rearranged joined cell and a rearranged bare slab)", "in the same DFT with Pd₄Se ending in Se, Pd at 0.7 Å, Pd₂ at 1.3 Å, Pd at 2.0 Å, which ranks 1.35 J/m² behind: contact potential −0.75 eV and work of separation 2.13 J/m², with a bare work function of 5.16 eV for Pd₄Se and Ga–Pd nearest across (its joined cell's furthest atom, of Ga, moved 1.71 Å; less sure, for a rearranged joined cell)"], "bonding": "shortest distance across 2.40 Å (Ga–Pd, the film's atom first); contacts within 1.17 times their covalent radii and 0.7 Å of both atoms' shortest: Ga–Pd 32.7 per nm² at 2.40–2.74 Å, Sr–Pd 2.5 per nm² at 2.85–3.05 Å", "structure": {"cell_A": [[0.0, 11.354, 0.0], [-10.51, -5.677, 0.0], [0.0, 0.0, 38.4]], "symbols": "Se Pd Pd Pd Pd Se Pd Pd Pd Pd Se Pd Pd Pd Pd Se Pd Pd Pd Pd Se Pd Pd Pd Pd Se Pd Pd Pd Pd Se Pd Pd Pd Pd Se Pd Pd Pd Pd Se Pd Pd Pd Pd Se Pd Pd Pd Pd Se Pd Pd Pd Pd Se Pd Pd Pd Pd Se Pd Pd Pd Pd Se Pd Pd Pd Pd Se Pd Pd Pd Pd Se Pd Pd Pd Pd Se Pd Pd Pd Pd Se Pd Pd Pd Pd Se Pd Pd Pd Pd Se Pd Pd Pd Pd Ga Ga Sr Ga Ga Ga Ga Sr Ga Ga Ga Ga Sr Ga Ga Ga Ga Sr Ga Ga Ga Ga Sr Ga Ga Ga Ga Sr Ga Ga Ga Ga Sr Ga Ga Ga Ga Sr Ga Ga Ga Ga Sr Ga Ga Ga Ga Sr Ga Ga Ga Ga Sr Ga Ga Ga Ga Sr Ga Ga Ga Ga Sr Ga Ga Ga Ga Sr Ga Ga Ga Ga Sr Ga Ga", "substrate_atoms": 100, "positions_from_the_learned_potential_A": [[-2.59, 2.85, 6.73], [-1.35, 4.78, 7.58], [-0.71, 1.97, 8.0], [-3.3, 0.99, 8.18], [-3.91, 3.78, 8.56], [-5.21, 0.04, 9.35], [-1.47, 3.75, 10.1], [-1.92, 0.88, 10.64], [-4.57, 1.99, 10.78], [-4.05, 4.79, 11.31], [-2.63, 2.84, 12.01], [-1.22, 4.8, 12.69], [-0.67, 1.96, 13.23], [-3.3, 0.88, 13.42], [-3.86, 3.69, 13.92], [-5.3, 0.02, 14.59], [-1.36, 3.71, 15.24], [-2.14, 0.58, 15.79], [-4.69, 1.9, 16.14], [-3.7, 4.73, 16.44], [-2.52, 2.66, 17.04], [-1.73, 4.53, 18.69], [-1.97, 1.33, 19.05], [-3.78, -1.12, 19.18], [-4.2, 3.1, 18.87], [-2.59, 8.53, 6.73], [-1.35, 10.45, 7.58], [-0.71, 7.65, 8.0], [-3.3, 6.67, 8.18], [-3.91, -1.9, 8.56], [-5.21, 5.72, 9.35], [-1.47, 9.42, 10.1], [-1.92, 6.56, 10.64], [-4.57, 7.67, 10.78], [-4.05, -0.89, 11.31], [-2.63, 8.52, 12.01], [-1.22, 10.47, 12.69], [-0.67, 7.64, 13.23], [-3.3, 6.56, 13.42], [-3.8, -1.93, 14.01], [-5.21, 5.72, 14.61], [-1.28, 9.27, 15.32], [-1.7, 6.53, 16.41], [-4.56, 7.54, 16.14], [-4.43, -0.94, 16.63], [-2.7, 8.7, 17.18], [-0.85, 10.64, 17.76], [-1.58, 8.64, 19.41], [-3.67, 6.78, 18.8], [-5.92, -2.84, 18.6], [-7.85, -2.83, 6.73], [-6.61, -0.9, 7.58], [-5.97, 7.65, 8.0], [-8.55, 6.67, 8.18], [-9.17, -1.9, 8.56], [-10.47, -5.64, 9.35], [-6.72, -1.93, 10.1], [-7.17, 6.56, 10.64], [-9.82, -3.69, 10.78], [-9.3, -0.89, 11.31], [-7.88, -2.84, 12.01], [-6.47, -0.88, 12.69], [-5.93, 7.64, 13.23], [-8.56, 6.56, 13.42], [-9.13, -1.94, 14.03], [-10.48, 5.63, 14.64], [-6.67, -2.06, 15.27], [-7.25, 6.64, 15.8], [-10.03, -3.97, 16.31], [-9.74, -0.95, 16.76], [-8.03, -2.76, 17.15], [-8.03, -0.92, 18.93], [-5.81, 5.41, 17.74], [-8.11, 6.5, 18.68], [-10.11, -2.89, 18.92], [-7.85, 2.85, 6.73], [-6.61, 4.78, 7.58], [-5.97, 1.97, 8.0], [-8.55, 0.99, 8.18], [-9.17, 3.78, 8.56], [-10.47, 0.04, 9.35], [-6.72, 3.75, 10.1], [-7.17, 0.88, 10.64], [-9.82, 1.99, 10.78], [-9.3, 4.79, 11.31], [-7.88, 2.84, 12.01], [-6.47, 4.8, 12.69], [-5.93, 1.96, 13.23], [-8.56, 0.88, 13.42], [-9.06, 3.7, 13.96], [-0.04, 5.76, 14.66], [-6.53, 3.84, 15.33], [-7.31, 0.43, 16.04], [-9.7, 1.95, 16.18], [-8.99, 4.68, 16.57], [-7.56, 2.62, 17.07], [-6.82, 3.52, 19.28], [-5.92, 0.86, 18.56], [-10.28, 0.99, 18.72], [-9.47, 3.64, 19.17], [-10.19, 2.42, 31.67], [-10.19, -2.0, 30.98], [-1.79, 6.06, 30.12], [-1.79, 2.87, 29.05], [-10.2, -1.48, 28.34], [-10.2, 0.83, 27.46], [-1.79, 7.8, 26.83], [-1.8, 4.5, 25.83], [-10.2, 1.14, 24.82], [-1.81, 8.19, 24.3], [-10.13, -0.9, 23.1], [-1.77, 6.05, 22.82], [-3.88, 8.34, 21.73], [-10.1, -0.87, 20.34], [-1.7, 6.41, 20.33], [-8.09, -3.26, 31.67], [-8.09, 3.68, 30.98], [-10.2, -5.3, 30.12], [-10.2, 2.87, 29.05], [-8.1, 4.2, 28.34], [-8.1, 6.5, 27.46], [-10.2, -3.56, 26.83], [-10.2, 4.5, 25.83], [-8.1, 6.9, 24.84], [-10.17, -3.18, 24.14], [-8.11, 4.79, 23.37], [-10.21, -5.32, 22.59], [-1.75, 2.78, 21.7], [-8.09, 5.0, 20.8], [-10.26, -5.25, 19.76], [-5.99, 2.42, 31.67], [-5.99, -2.0, 30.98], [-8.1, 0.38, 30.12], [-8.1, -2.8, 29.05], [-6.0, -1.48, 28.34], [-6.0, 0.83, 27.46], [-8.1, 2.12, 26.83], [-8.1, -1.18, 25.83], [-5.99, 1.13, 24.8], [-8.1, 2.46, 24.3], [-6.02, -0.93, 23.06], [-8.08, 0.42, 22.47], [-10.23, 2.73, 21.93], [-6.0, -0.96, 20.33], [-8.09, 1.4, 19.91], [-3.89, 8.09, 31.67], [-3.89, 3.68, 30.98], [-5.99, 6.06, 30.12], [-6.0, 2.87, 29.05], [-3.89, 4.2, 28.34], [-3.89, 6.5, 27.46], [-6.0, 7.8, 26.83], [-6.0, 4.5, 25.83], [-3.92, 6.87, 24.83], [-6.01, -3.17, 24.16], [-3.89, 4.78, 23.2], [-6.01, 6.05, 22.62], [-8.12, -3.04, 21.55], [-3.88, 4.87, 20.47], [-5.94, 6.42, 19.97], [-1.79, 2.42, 31.67], [-1.79, 9.36, 30.98], [-3.89, 0.38, 30.12], [-3.89, 8.55, 29.05], [-1.79, 9.88, 28.34], [-1.79, 0.83, 27.46], [-3.9, 2.12, 26.83], [-3.9, -1.18, 25.83], [-1.77, 1.23, 24.83], [-3.88, 2.52, 24.28], [-1.8, -0.87, 23.33], [-3.91, 0.41, 22.72], [-5.99, 2.77, 21.98], [-1.88, -0.64, 20.76], [-4.11, 1.06, 20.24]], "relaxed_positions_A": [[-2.59, 2.85, 6.73], [-1.35, 4.78, 7.58], [-0.71, 1.97, 8.0], [-3.3, 0.99, 8.18], [-3.91, 3.78, 8.56], [-5.21, 0.04, 9.35], [-1.47, 3.75, 10.1], [-1.92, 0.88, 10.64], [-4.57, 1.99, 10.78], [-4.05, 4.79, 11.31], [-2.63, 2.84, 12.01], [-1.22, 4.8, 12.69], [-0.67, 1.96, 13.23], [-3.3, 0.88, 13.42], [-3.85, 3.69, 13.93], [-5.28, 0.02, 14.59], [-1.36, 3.71, 15.26], [-2.03, 0.72, 15.77], [-4.65, 1.92, 16.13], [-3.74, 4.74, 16.47], [-2.51, 2.7, 17.09], [-1.82, 4.59, 18.7], [-2.04, 1.28, 19.06], [-3.79, -1.1, 19.17], [-4.22, 3.06, 18.88], [-2.59, 8.53, 6.73], [-1.35, 10.45, 7.58], [-0.71, 7.65, 8.0], [-3.3, 6.67, 8.18], [-3.91, -1.9, 8.56], [-5.21, 5.72, 9.35], [-1.47, 9.42, 10.1], [-1.92, 6.56, 10.64], [-4.57, 7.67, 10.78], [-4.05, -0.89, 11.31], [-2.63, 8.52, 12.01], [-1.22, 10.47, 12.69], [-0.67, 7.64, 13.23], [-3.3, 6.56, 13.42], [-3.82, -1.95, 13.98], [-5.2, 5.71, 14.62], [-1.31, 9.31, 15.32], [-1.77, 6.56, 16.19], [-4.59, 7.57, 16.14], [-4.26, -0.91, 16.57], [-2.68, 8.64, 17.19], [-0.89, 10.64, 17.73], [-1.58, 8.68, 19.45], [-3.7, 6.79, 18.81], [-5.9, -2.81, 18.59], [-7.85, -2.83, 6.73], [-6.61, -0.9, 7.58], [-5.97, 7.65, 8.0], [-8.55, 6.67, 8.18], [-9.17, -1.9, 8.56], [-10.47, -5.64, 9.35], [-6.72, -1.93, 10.1], [-7.17, 6.56, 10.64], [-9.82, -3.69, 10.78], [-9.3, -0.89, 11.31], [-7.88, -2.84, 12.01], [-6.47, -0.88, 12.69], [-5.93, 7.64, 13.23], [-8.56, 6.56, 13.42], [-9.12, -1.95, 14.01], [-10.47, 5.62, 14.62], [-6.65, -2.0, 15.3], [-7.2, 6.65, 15.78], [-9.93, -3.94, 16.23], [-9.67, -0.91, 16.71], [-8.02, -2.72, 17.16], [-8.08, -0.92, 18.96], [-5.89, 5.38, 17.76], [-8.15, 6.56, 18.66], [-10.2, -2.87, 18.86], [-7.85, 2.85, 6.73], [-6.61, 4.78, 7.58], [-5.97, 1.97, 8.0], [-8.55, 0.99, 8.18], [-9.17, 3.78, 8.56], [-10.47, 0.04, 9.35], [-6.72, 3.75, 10.1], [-7.17, 0.88, 10.64], [-9.82, 1.99, 10.78], [-9.3, 4.79, 11.31], [-7.88, 2.84, 12.01], [-6.47, 4.8, 12.69], [-5.93, 1.96, 13.23], [-8.56, 0.88, 13.42], [-9.06, 3.7, 13.97], [-0.02, 5.74, 14.64], [-6.57, 3.79, 15.33], [-7.27, 0.59, 15.96], [-9.75, 1.97, 16.17], [-8.98, 4.72, 16.59], [-7.64, 2.68, 17.11], [-6.82, 3.47, 19.37], [-5.93, 0.84, 18.53], [-10.32, 1.0, 18.7], [-9.47, 3.67, 19.21], [-10.22, 2.37, 31.72], [-10.22, -2.04, 31.04], [-1.81, 6.01, 30.18], [-1.82, 2.83, 29.11], [-10.22, -1.52, 28.4], [-10.22, 0.78, 27.51], [-1.82, 7.75, 26.89], [-1.82, 4.45, 25.89], [-10.22, 1.12, 24.87], [-1.83, 8.19, 24.34], [-10.16, -0.89, 23.12], [-1.8, 6.06, 22.87], [-3.9, 8.35, 21.75], [-10.19, -0.88, 20.29], [-1.73, 6.45, 20.36], [-8.12, -3.31, 31.72], [-8.12, 3.63, 31.04], [-10.22, -5.35, 30.18], [-10.22, 2.83, 29.11], [-8.12, 4.16, 28.4], [-8.12, 6.46, 27.51], [-10.23, -3.6, 26.89], [-10.23, 4.45, 25.89], [-8.11, 6.88, 24.89], [-10.18, -3.18, 24.17], [-8.15, 4.8, 23.41], [-10.23, -5.31, 22.6], [-1.79, 2.79, 21.7], [-8.1, 5.04, 20.79], [-10.29, -5.21, 19.76], [-6.01, 2.37, 31.72], [-6.02, -2.04, 31.04], [-8.12, 0.33, 30.18], [-8.12, -2.85, 29.11], [-6.02, -1.52, 28.4], [-6.02, 0.78, 27.51], [-8.12, 2.07, 26.89], [-8.13, -1.22, 25.89], [-6.0, 1.11, 24.86], [-8.12, 2.46, 24.33], [-6.05, -0.91, 23.09], [-8.11, 0.44, 22.51], [-10.24, 2.74, 21.94], [-6.01, -0.96, 20.32], [-8.14, 1.38, 19.92], [-3.91, 8.05, 31.72], [-3.91, 3.63, 31.04], [-6.02, 6.01, 30.18], [-6.02, 2.83, 29.11], [-3.92, 4.16, 28.4], [-3.92, 6.46, 27.51], [-6.02, 7.75, 26.89], [-6.02, 4.45, 25.89], [-3.95, 6.85, 24.87], [-6.03, -3.16, 24.2], [-3.93, 4.81, 23.23], [-6.06, 6.08, 22.65], [-8.16, -2.99, 21.54], [-3.94, 4.88, 20.42], [-5.97, 6.49, 19.96], [-1.81, 2.37, 31.72], [-1.81, 9.31, 31.04], [-3.92, 0.33, 30.18], [-3.92, 8.5, 29.11], [-1.82, 9.83, 28.4], [-1.82, 0.78, 27.51], [-3.92, 2.07, 26.89], [-3.92, -1.22, 25.89], [-1.78, 1.21, 24.89], [-3.89, 2.53, 24.33], [-1.82, -0.87, 23.37], [-3.93, 0.43, 22.79], [-6.02, 2.78, 22.02], [-1.89, -0.63, 20.78], [-4.16, 1.06, 20.3]], "largest_force_eV_per_A": 0.033}, "notes_on_the_results": {"warnings": ["The joined cell has rearranged, moving an atom of Pd in Pd₄Se by 2.4 Å, and another search could end elsewhere.", "Alone, the slab of Pd₄Se has rearranged, moving an atom of Se by 2.7 Å. Its bare levels are that slab's, and the work is measured against it."]}, "run_times": ["structure search with the learned potential PET-MAD and D3 (175 atoms): 588 s on 16 vCPUs (AMD EPYC).", "r²SCAN+rVV10 relaxation of a slab in our DFT code, 7 runs (75 to 175 atoms): 116 to 1,724 s each on 16 vCPUs (Intel Xeon).", "r²SCAN+rVV10 single point of a slab in our DFT code, 3 runs (175 atoms): 407 to 944 s each on 60 vCPUs (AMD EPYC, Intel Xeon).", "r²SCAN+rVV10 single point of a slab in our DFT code, 4 runs (75 to 100 atoms): 172 to 536 s each on 16 vCPUs (Intel Xeon)."]}